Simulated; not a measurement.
{"formula": "ZrRh3", "space_group": "Pm-3m", "property": "relaxed structure and ground state", "method": {"name": "r²SCAN+rVV10", "program": "dft", "in_general": "The crystal is relaxed with density functional theory in a plane-wave PAW code, using r²SCAN+rVV10, with spin. That is r²SCAN, a meta-GGA functional, with the nonlocal rVV10 term for dispersion forces. DFT starts from a learned potential's guess (PET-MAD or PET-OMat) where that lies near the starting structure, and from the starting structure too where the guess goes far. A few collinear magnetic orders are tried wherever a moment survives, and the relaxation keeps the starting symmetry unless such an order lowers it. All this is at 0 K, for perfectly ordered crystals, without zero-point energy, spin–orbit coupling or a Hubbard U."}, "structure": {"cell": {"a": 3.917}, "sites": [["Zr", "1a", 0, 0, 0], ["Rh", "3c", 0, 0.5, 0.5]], "relaxed_in": "r²SCAN+rVV10", "starting_structure": "a measured one from the Crystallography Open Database", "before_relaxation": {"space_group": "Pm-3m", "cell": {"a": 3.92}, "sites": [["Zr", "1a", 0, 0, 0], ["Rh", "3c", 0, 0.5, 0.5]]}}, "values": {"volume_Å3_per_atom": 15.02, "density_g_per_cm3": 11.05, "formation_energy_eV_per_atom": -0.739, "cohesive_energy_eV_per_atom": 6.6, "band_gap_eV": 0.0, "magnetic_order": "none"}, "measured": ["Measured at an unlisted temperature: a = 3.920 Å (Institute of Physics Conference Series 37, 85, 1978; COD 1539035). The relaxed volume is 0.2% smaller."], "notes_on_the_results": {"notes": ["Relaxed ZrRh₃: space group Pm-3m, 4 atoms in the primitive cell, 15.02 Å³ per atom, 11.05 g/cm³", "Neighbours: Zr has 12 Rh at 2.77 Å [cuboctahedron]. Rh has 4 Zr at 2.77 Å and 8 Rh at 2.77 Å [cuboctahedron]. The shortest Zr–Zr distance is 3.92 Å.", "Formation energy: −0.739 eV per atom, from ω-Zr (space group P6/mmm, lower in r²SCAN+rVV10 than its usual form) and fcc Rh (space group Fm-3m).", "Magnetism: no moments. No lower state came from starting with parallel or opposed spins.", "Band gap (r²SCAN+rVV10): none, so it is a metal. The density of states at the Fermi level, averaged over about 0.1 eV, is 0.80 per eV per atom."]}, "run_times": {"this_calculation": ["r²SCAN+rVV10 single point, 11 runs: from 2 s (4 atoms, 9×9×9 k-mesh, light settings) to 31 s (8 atoms, 432 k-points, spin-polarised, light settings) on 4 vCPUs (AMD EPYC), summing to 1.9 min.", "r²SCAN+rVV10 relaxation (4 atoms, 686 k-points, 5 steps): 16 s on 4 vCPUs (AMD EPYC).", "r²SCAN+rVV10 relaxation (4 atoms, 3,456 k-points, 4 steps): 7 s on 16 vCPUs (AMD EPYC).", "r²SCAN+rVV10 single point with band energies (4 atoms, 686 k-points, bands at 140 k-points): 4 s on 4 vCPUs (AMD EPYC).", "Together these used 11 vCPU-minutes."]}}